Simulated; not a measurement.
{"formula": "ScGa3N4", "space_group": "Cm", "property": "core-level binding energy in X-ray photoemission", "of": {"line": "Ga 2p3/2"}, "method": {"name": "HSE06 without the valence electrons' spin–orbit coupling, with a core electron taken out of one atom in a supercell of 64 atoms, and the valence electrons relaxed (ΔSCF)", "program": "dft", "known_error": "In our tests without moments, this calculation in HSE06 put 15 measured lines of elements past Ti too low by 0.4 to 2.8 eV, so only differences between one element's crystals should be set against measurements."}, "notes": ["The hole leaves the supercell charged. The DFT code adds 0.38 eV for its periodic images, with the electrons' permittivity of 5.7 to 5.9 that it gives in r²SCAN.", "Counted from the valence band's top, an energy tells as much of that top as of the atom's charge, and a spectrum that is counted from the Fermi level would lie higher.", "The sites of Ga are numbered as the structure lists them, and a value without a site is the mean over its atoms.", "The energies are the calculation's own, with no measured line to set their scale. In the supercell, the DFT code's search for a lower state of the electrons was off. Satellites, vibrations and surfaces are left out.", "The remaining notes are on the crystal's structure and ground state.", "The gap in r²SCAN is typically 20 to 30% too narrow, by our tests."], "values": {"binding_energy_from_the_valence_band_top_eV": 1112.08, "binding_energy_from_the_valence_band_top_by_site_eV": {"Ga1": 1112.12, "Ga2": 1112.03, "Ga3": 1112.1}, "counted_from": "the valence band's top"}, "structure": {"cell": {"a": 11.922, "b": 3.263, "c": 5.664, "beta": 118.33}, "sites": [["Sc", "2a", 0, 0, 0], ["Ga", "2a", 0.2433, 0, 0.9038], ["Ga", "2a", 0.4974, 0, 0.4916], ["Ga", "2a", 0.7493, 0, 0.4161], ["N", "2a", 0.057, 0, 0.7067], ["N", "2a", 0.3067, 0, 0.3015], ["N", "2a", 0.5645, 0, 0.242], ["N", "2a", 0.8014, 0, 0.8011]], "relaxed_in": "r²SCAN", "starting_structure": "an ordered model of a disordered alloy, made by putting other elements into a structure from the Materials Project or the Crystallography Open Database and relaxing it with the learned potential PET-OMat"}, "ground_state": {"method": "r²SCAN", "program": "dft", "energy_above_hull_meV_per_atom": 135, "magnetic_order": "none"}, "notes_on_the_results": {"notes": ["The same calculation in plain r²SCAN gives a mean of 1118.03 eV. Part of that difference is the core's own, and alike in all of the element's crystals.", "The energies include +0.09 eV, by which a finer search of the k-points moves their zero in the ground state's own functional."]}, "run_times": {"this_property": ["HSE06 single point (8 atoms, 64 k-points): 13 s on 16 vCPUs (AMD EPYC).", "r²SCAN DFPT permittivity and Born charges with their ground state (8 atoms, 200 k-points, further k-points of its own for the field's response): 13 s on 16 vCPUs (AMD EPYC).", "pydefect, image-charge correction: 1 s on 4 vCPUs (Intel Xeon).", "HSE06 ΔSCF core-level binding energy from a ground state and a spin-polarised core-hole run, 3 runs (64 atoms, 8 k-points): 18 to 30 min each on 16 vCPUs (AMD EPYC), summing to 77 min.", "r²SCAN single point (8 atoms, 64 k-points): 7 s on 4 vCPUs (AMD EPYC).", "r²SCAN ΔSCF core-level binding energy from a ground state and a spin-polarised core-hole run, 3 runs (64 atoms, 8 k-points): 44 to 57 s each on 16 vCPUs (AMD EPYC), summing to 2.4 min.", "Together these used 21 vCPU-hours."]}}